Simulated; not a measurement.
{"formula": "MgRh2RuO6", "space_group": "R3", "property": "phonon spectrum", "method": {"name": "harmonic phonons by finite displacements in r²SCAN", "program": "The DFT code for the forces and phonopy 4.13 for the dynamical matrices, with our own scripts for the force constants, their interpolation and the sums", "known_error": "In our tests of r²SCAN on magnetic insulators, mostly with a U, the highest optical frequency at Γ, without any longitudinal shift, was typically 1% from the measured one and at worst 35% (17 crystals), and the entropy, which lacks the spins' part, up to 22% too low (4). Those tests had phonopy's usual interpolation, and not this one, which hasn't been tested against measurement. It's least sure for the softest sound waves, which it can make too stiff or too soft, and so for the displacements, above all in layers, chains or molecules."}, "notes": ["The force constants are from frozen waves at 8 distinct wavevectors, on a superlattice that is at least 10 Å across.", "Its magnetic state has less symmetry than its space group, as has any distortion that comes with it, which can split modes, and where it makes two kinds of one named point, the softer is listed.", "The sums over the modes are given whether or not the crystal survives to each temperature, and leave out anharmonicity, thermal expansion and the spins' part.", "An instability between the calculated wavevectors could be missed, as could a weak one to a uniform strain.", "The Debye temperature is that of a Debye spectrum with the same mean frequency, and can lie far from the usual one, which rests on the sound waves.", "Wavevectors q are in the reciprocal axes of the conventional cell.", "The remaining notes are on the crystal's structure and ground state.", "r²SCAN can choose the wrong magnetic order, or give one to a crystal that really has none."], "caution": "Some of these results are doubtful; see the notes after them.", "structure": {"cell": {"a": 5.099, "c": 13.978}, "sites": [["Mg", "3a", 0, 0, 0], ["Rh", "3a", 0, 0, 0.1978], ["Rh", "3a", 0, 0, 0.7021], ["Ru", "3a", 0, 0, 0.5087], ["O", "9b", 0.0007, 0.698, 0.6024], ["O", "9b", 0.0069, 0.3148, 0.1047]], "relaxed_in": "r²SCAN", "starting_structure": "a calculated one from the Alexandria database"}, "values": {"has_imaginary_modes": false, "highest_frequency_cm-1": 638, "optical_frequencies_at_gamma_cm-1": [203, 211, 231, 241, 247, 254, 309, 317, 339, 348, 359, 381, 413, 414, 451, 499, 517, 528, 533, 549, 556, 570, 574, 594, 600, 617, 638], "frequencies_at_zone_boundary_cm-1": {"q = (1/2, 0, 1/2)": [106, 135, 152, 156, 188, 198, 208, 225, 260, 312, 320, 331, 337, 369, 376, 417, 436, 444, 483, 500, 514, 547, 561, 566, 574, 583, 600, 608, 624, 627], "q = (0, 1/2, 1)": [107, 133, 152, 171, 183, 192, 195, 210, 234, 309, 317, 345, 350, 366, 379, 415, 430, 442, 489, 520, 529, 534, 554, 567, 571, 582, 591, 610, 622, 630], "q = (0, 0, 3/2)": [107, 128, 163, 175, 179, 185, 197, 226, 254, 297, 316, 329, 344, 361, 400, 422, 424, 435, 488, 517, 530, 538, 545, 571, 577, 584, 599, 606, 615, 626]}, "dispersion_cm-1": {"(ζ, 0, 0)": {"ζ = 0": [0, 0, 0, 203, 211, 231, 241, 247, 254, 309, 317, 339, 348, 359, 381, 413, 414, 451, 499, 517, 528, 533, 549, 556, 570, 574, 594, 600, 617, 638], "ζ = 3/4*": [98, 113, 154, 172, 187, 201, 209, 223, 245, 309, 318, 330, 346, 364, 391, 418, 431, 439, 493, 513, 527, 540, 549, 564, 576, 579, 596, 603, 620, 631], "ζ = 3/2": [110, 122, 148, 169, 180, 187, 196, 216, 225, 310, 320, 335, 353, 376, 394, 420, 429, 446, 499, 520, 526, 533, 546, 554, 568, 579, 603, 617, 620, 625]}, "(ζ, ζ, 0)": {"ζ = 0": [0, 0, 0, 203, 211, 231, 241, 247, 254, 309, 317, 339, 348, 359, 381, 413, 414, 451, 499, 517, 528, 533, 549, 556, 570, 574, 594, 600, 617, 638], "ζ = 1/3*": [125, 138, 152, 163, 180, 195, 199, 219, 255, 312, 325, 329, 343, 357, 384, 417, 429, 443, 488, 514, 534, 538, 553, 566, 569, 583, 597, 609, 620, 628], "ζ = 1/2": [107, 133, 152, 171, 183, 192, 195, 210, 234, 309, 317, 345, 350, 366, 379, 415, 430, 442, 489, 520, 529, 534, 554, 567, 571, 582, 591, 610, 622, 630]}, "(0, 0, ζ)": {"ζ = 0": [0, 0, 0, 203, 211, 231, 241, 247, 254, 309, 317, 339, 348, 359, 381, 413, 414, 451, 499, 517, 528, 533, 549, 556, 570, 574, 594, 600, 617, 638], "ζ = 3/4*": [74, 78, 111, 182, 206, 214, 219, 237, 248, 317, 324, 329, 343, 358, 387, 417, 422, 442, 495, 516, 533, 537, 551, 559, 570, 581, 588, 600, 617, 636], "ζ = 3/2": [107, 128, 163, 175, 179, 185, 197, 226, 254, 297, 316, 329, 344, 361, 400, 422, 424, 435, 488, 517, 530, 538, 545, 571, 577, 584, 599, 606, 615, 626]}}, "density_of_states": {"bin_width_cm-1": 40, "percent_of_modes": [0, 1, 3, 6, 9, 8, 3, 4, 10, 5, 7, 3, 7, 11, 12, 10]}, "mean_frequency_cm-1": 391, "mean_frequency_by_element_cm-1": {"Mg": 329, "Rh": 238, "Ru": 243, "O": 478}, "debye_temperature_of_the_mean_frequency_K": 751, "widest_gap_cm-1": 29, "branch_groups": [{"branches": 9, "range_cm-1": [0, 262], "kinetic_energy_percent": {"Rh": 51, "Ru": 25, "O": 18}}, {"branches": 6, "range_cm-1": [291, 400], "kinetic_energy_percent": {"O": 46, "Mg": 35, "Rh": 13}}, {"branches": 3, "range_cm-1": [408, 451], "kinetic_energy_percent": {"O": 87}}, {"branches": 12, "range_cm-1": [476, 638], "kinetic_energy_percent": {"O": 92}}], "zero_point_energy_meV_per_atom": 72.8, "vibrational_free_energy_meV_per_atom": {"50 K": 73, "100 K": 72, "200 K": 66, "298 K": 53, "600 K": -22, "1000 K": -176}, "vibrational_entropy_J_per_K_mol_atoms": {"50 K": 0.6, "100 K": 2.9, "200 K": 9.5, "298 K": 15.9, "600 K": 30.6, "1000 K": 42.7}, "isochoric_heat_capacity_J_per_K_mol_atoms": {"50 K": 1.6, "100 K": 5.8, "200 K": 13.7, "298 K": 18.3, "600 K": 22.9, "1000 K": 24.2}, "isochoric_specific_heat_at_298_K_J_per_g_K": 0.429, "mean_on_site_force_constant_N_per_m": {"Mg": 169, "Rh": 435, "Ru": 454, "O": 232}, "rms_displacement_along_one_axis_at_298_K_Å": {"Mg": 0.07, "Rh": 0.052, "Ru": 0.053, "O": 0.069}, "rms_displacement_along_one_axis_at_0_K_Å": {"Mg": 0.049, "Rh": 0.03, "Ru": 0.03, "O": 0.051}, "rms_displacement_by_axis_at_298_K_Å": {"Mg": {"c": 0.072, "perpendicular to c": 0.07}, "Rh": {"c": 0.052, "perpendicular to c": 0.052}, "Ru": {"c": 0.053, "perpendicular to c": 0.053}, "O": {"c": 0.073, "perpendicular to c": 0.066}}}, "ground_state": {"method": "r²SCAN", "program": "dft", "energy_above_hull_meV_per_atom": 40, "magnetic_order": "ferromagnetic"}, "notes_on_the_results": {"notes": ["For the interpolation, each force constant is shared among its pair's periodic images, with weights that fall as the seventh power of their distance, and the shares are then adjusted to meet Born and Huang's conditions of rotational invariance and zero stress. That leaves the modes at the superlattice's own wavevectors as they were calculated.", "With so small a gap the electrons are smeared by 0.15 eV, as a metal's are, which can put some of them across it.", "The band gap in r²SCAN is too small for Born charges, so the LO–TO splitting is left out near Γ, and the top of each band of modes may be too low. So may the highest frequency, and any gap between the bands may be too wide or not be real.", "The zone's boundary is listed only where a wave doubles the cell. The softest mode there has 39% of its kinetic energy on Rh, 29% on Ru and 26% on O. O moves furthest.", "The forces are those of its calculated ferromagnetic order at 0 K.", "The dispersion's lines are in the reciprocal axes of the conventional cell, and run from Γ up to the wave that doubles the primitive cell. A point with * is interpolated, which is least sure for the lowest branches, and can make a real mode imaginary, or an imaginary one real. The moments make some equivalent directions unlike. Each line is only one of those, and its indices don't say which. Without the LO–TO splitting, its longitudinal modes may be too low at ζ = 0, and any interpolated point is less sure.", "The remaining notes are on the crystal's structure and ground state.", "A distortion to a lower symmetry strains the crystal by up to 1.1% and shifts atoms by up to 0.04 Å, which is averaged out in the structure that is given.", "Without a U, the gap in r²SCAN of a compound with moments on an open d shell can be several times too narrow.", "The ground state leaves out spin–orbit coupling, which is strong on Ru, and can change or remove the moments, and with them the order and any gap."]}, "run_times": {"this_property": ["r²SCAN single point, 280 runs (spin-polarised): from 24 s (10 atoms, 768 k-points) to 3.6 min (20 atoms, 384 k-points) on 16 vCPUs, summing to 7.4 h.", "phonopy, phonon spectrum and thermal properties from given force constants (10 atoms): 2 s on 4 vCPUs (AMD EPYC).", "phonopy, phonon spectrum and thermal properties from given force constants (10 atoms): 5 s on 1 vCPU (Intel Xeon).", "phonopy, phonon density of states from given force constants (10 atoms): 2 s on 1 vCPU (Intel Xeon).", "phonopy, phonon dispersion from given force constants (10 atoms): 1 s on 1 vCPU (Intel Xeon).", "Together these used 118 vCPU-hours."]}}